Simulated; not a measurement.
{"material": "amorphous Al₄₆Zr₃₈Hf₁₆ oxide", "nominal_atomic_percent": {"Al": 16.61, "Hf": 5.78, "O": 63.9, "Zr": 13.72}, "how_its_cells_were_made": "The learned potential PET-MAD-S 1.6 cooled 6 melts of about 99 atoms (starting temperature 3300 to 4300 K) at 73 to 94 K/ps, with its pressure corrected to DFT's, to 45% of their starting temperature, and then to 300 K in a few ps. VASP, in r²SCAN+rVV10 without spin, then relaxed each glass's atoms and volume at 0 K. Springs kept the hot anions from pairing. So fast a quench leaves more disorder than a real glass has, and the composition may really crystallise or unmix.", "cells": 6, "density": {"method": "The volume that VASP's r²SCAN+rVV10 gave after the learned potential's quench.", "known_error": "It was 4% from the measured density (root mean square) in 45 oxide glasses and dense films.", "g_per_cm3": 5.41}, "thermal_conductivity": {"method": "Calculated by the harmonic theory of Allen and Feldman, in r²SCAN+rVV10 without spin, by our plane-wave PAW DFT code. That relaxed each cell's atoms again at its volume, to 0.003 eV/Å, and found its force constants by perturbation theory, at 500 eV and Γ. They were interpolated to 4×4×4 wavevectors, with the long-ranged forces of the Born charges. A mode's diffusivity sums its couplings to the others by the heat flux, and we gave that sum's delta function a Gaussian's standard deviation of 1.3 to 1.4 meV, which is four spacings of the lower half of the modes. The modes have Bose–Einstein statistics, and the structure is frozen at every temperature. Anharmonicity, the long free paths of sound waves, any electrons' heat and a film's interfaces are left out.", "known_error": "It usually reads low, and it failed its check on films. For about 55 bulk oxide glasses at room temperature, it gave a median 0.8 of the measured value, and 0.65 to 1.1 for eight in ten. About a quarter of those were measured as diffusivities, which we multiplied by our own heat capacities. For 19 oxide and nitride films the median was 0.8 too, but that range was 0.5 to 1.6, and it predicted the changes between one laboratory's films no better than assuming none. In–Zn and In–Ga–Zn oxides read 0.45 to 0.75, and no oxide of Hf or Zr could be checked. Other temperatures are nearly unchecked, and the cold values can be much lower still, as Si₃N₄'s was at 100 K.", "numerical_tests": "In tests on three to fourteen oxide cells each, other k-points, a higher cutoff or HSE06 moved the value at 300 K by under 2%. Twice the atoms moved Al₂O₃'s by 2%, and SiO₂'s by −1 ± 8%. VASP's force constants, with our own sum, agreed within 3% in two cells.", "at_300_k_w_per_m_k": 1.02, "its_standard_error_over_the_cells": 0.02, "by_cell_at_300_k_w_per_m_k": {"1": 1.08, "2": 1.03, "3": 0.961, "4": 1.04, "5": 0.996, "6": 1.01}, "thermal_diffusivity_at_300_k_mm2_per_s": 0.402, "by_temperature_w_per_m_k": {"100 K": 0.429, "150 K": 0.643, "200 K": 0.808, "250 K": 0.93, "300 K": 1.02, "400 K": 1.13, "500 K": 1.2, "600 K": 1.23}}, "minimum_thermal_conductivity": {"method": "Cahill and Pohl's formula, for comparison, with the speeds of sound from Voigt's averages of VASP's r²SCAN+rVV10 elastic constants. For those a learned potential proposed how the ions follow a strain.", "known_error": "For about 75 oxides and nitrides, the value at 300 K was a median 1.0 times the measured one, and 0.7 to 1.6 for eight in ten. Such cells' Young's moduli average about a fifth under the measured ones, so the speeds are probably a tenth low.", "longitudinal_and_transverse_speeds_km_per_s": [6.26, 3.3], "at_300_k_w_per_m_k": 1.2, "at_high_temperature_w_per_m_k": 1.4}, "thermodynamics": {"method": "Our harmonic sums over the same r²SCAN+rVV10 modes of our DFT code, at constant volume.", "known_error": "They weren't checked against measurements. They leave out anharmonicity, expansion, the glass transition and the configurational entropy.", "heat_capacity_j_per_g_k": {"100 K": 0.162, "150 K": 0.266, "200 K": 0.352, "250 K": 0.419, "300 K": 0.469, "400 K": 0.536, "500 K": 0.575, "600 K": 0.598}, "vibrational_entropy_at_300_k_j_per_k_and_mole_of_atoms": 16.5, "zero_point_energy_mev_per_atom": 77.8}, "vibrations": {"method": "Our sums over the same harmonic r²SCAN+rVV10 modes and Allen–Feldman diffusivities of our DFT code, with the cells pooled. A participation ratio is 1 where all atoms share a mode's energy equally.", "known_error": "They weren't checked against measurements. In four cells of various glasses, VASP's wavenumbers agreed within about 5 cm⁻¹ (root mean square). So small a cell describes the lowest band poorly, and overstates a localised mode's participation ratio.", "columns": ["per cent of the modes", "their mean diffusivity in mm²/s", "per cent of the conductivity at 300 K", "their mean participation ratio at Γ", "per cent of the infrared intensity at Γ, by the Born charges of every cell"], "by_wavenumber_per_cm": {"0 to 100": [5.1, 0.723, 12.7, 0.17, 0.7], "100 to 200": [14.5, 0.472, 22.9, 0.31, 4.3], "200 to 300": [16.1, 0.409, 20.5, 0.43, 12.2], "300 to 400": [14.9, 0.376, 15.6, 0.45, 18.9], "400 to 500": [14.2, 0.349, 12.0, 0.41, 21.4], "500 to 600": [12.4, 0.316, 8.0, 0.36, 17.2], "600 to 700": [9.1, 0.293, 4.5, 0.31, 12.6], "700 to 800": [7.9, 0.263, 2.8, 0.25, 7.2], "800 to 900": [4.6, 0.202, 1.0, 0.13, 4.2], "900 to 1000": [1.1, 0.09, 0.1, 0.05, 1.2], "1000 to 1100": [0.1, 0.016, 0.0, 0.02, 0.1]}}, "dielectric_response": {"method": "Perturbation theory in r²SCAN+rVV10 by our DFT code, on a shifted 2×2×2 mesh, with the ions' part from the harmonic modes at Γ. One soft mode can dominate that part in a cell, so these are medians over every cell.", "known_error": "These weren't themselves checked against measurements. In 356 oxide cells both constants were a median 2% above those of a method in VASP, whose static constant erred by about 25% against measured oxides. That one was 1.6 to 1.8 times too high for five of nine films with much La or Zr, and only 0.4 to 0.6 of the four highest measured constants, those of Nb₂O₅, SrTa₂O₆, LaLuO₃ and a bismuth borate.", "electronic_dielectric_constant": 3.96, "static_dielectric_constant": 16.9, "mean_born_charges_e": {"Al": 2.98, "Hf": 4.83, "O": -2.28, "Zr": 4.97}}, "run_times": ["r²SCAN+rVV10 relaxation, perturbation theory with a field and Allen–Feldman sums in our DFT code, 6 runs (97 to 102 atoms): 441 to 552 s each on 16 vCPUs (AMD EPYC)."]}